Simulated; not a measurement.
{"material": "amorphous As₄₃Se₅₇", "family": "infrared chalcogenide glasses", "design": {"base": "Se", "second": "As", "second_percent": 43, "third": null, "third_percent": 0, "fourth": null, "fourth_percent": 0}, "nominal_atomic_percent": {"As": 43.0, "Se": 57.0}, "method": "One cell of this glass, which learned potentials quenched from the melt and DFT then relaxed. One cell's values scatter about the glass's. The melts were cooled under a load, which was chosen to bring six trial glasses near their measured densities. So fast a quench leaves more disorder than a real glass has, and the composition may really crystallise or unmix. The cells were relaxed in r²SCAN+rVV10 at one k-point, without spin, first by VASP and then more tightly by our DFT code, which moved this cell's atoms by up to 0.82 Å. The density, the neighbours, the spectrum and HSE06's levels are our DFT code's, of the cells as it left them. The moduli, the formation energy and any dielectric constant are VASP's, of the cells as VASP had left them. A cell counts as relaxed if no force is over 0.15 eV/Å. A learned potential proposes how the ions follow a strain or a field, and directions in which it slides are pinned. That can leave one cell's modulus a fifth too high. The moduli are Voigt's averages, an upper bound. Neighbours are counted within 0.4 Å of the sum of their covalent radii but not across four-membered rings, and their means are over the atoms. The mean bond length averages each kind of bond's median. The formation energy is from the elements' crystals and molecules, whose runs had their own cutoff and k-meshes, with no correction. The electrons' responses are plain r²SCAN's. The spectrum is our DFT code's, of independent electrons on a 2×2×2 mesh, with the empty bands raised by HSE06's shift. Tauc's line is fitted where α is 100,000 to 400,000 per cm. The index is at 1550 nm, from that spectrum alone. The index leaves out the defects' absorption, below the Tauc gap or under 0.25 eV in r²SCAN. From that cut up to the foot of the range of Tauc's fit, or to 0.2 eV above the cut if that is higher, ε₂ is capped by a curve of Tauc's form, (1 − cut/E)², which is scaled to meet the spectrum there, so that ε₂ falls to zero with no step. That shape is a choice. The cut, and the share of ε₂ that the cap keeps, are the whole glass's. A nearly gapless cell's index can be a fifth from the others'. In plain r²SCAN this cell's gap is 1.20 eV at Γ, but 1.11 eV on the spectrum's mesh, so a gap at Γ overstates its band gap.", "check_against_measurements": {"summary": "Against measurements on chalcogenide films and glasses, this method's mean error, and its root-mean-square error in a change, were: density 3% low and 4% (32 cases, and 1 with no value); Young's modulus 14% low and 20% (32 cases); index 7% high and 11% (18 cases); dielectric constant κ 4% high and 24% (8 cases, and 2 with no value); Tauc gap 22% low and 29% (27 cases). Over amorphous materials of all sorts, they were 1% high and 2% for 50 bond lengths, and 1% high and 13% for 53 coordination numbers. Between like materials the Tauc gap did no better than predicting no change. There were too few cases to judge dielectric constant κ. No formation energy or thermal conductivity was compared. The check didn't have the cap on the spectrum, or our DFT code's relaxation, spectra and levels, so the errors with those are untested.", "properties": {"density": {"bar": "met", "least_change_taken_as_resolved": "10%"}, "Young's modulus": {"bar": "missed, with an error in a change of 20%, against a bar of 13% and 44% for predicting no change", "least_change_taken_as_resolved": "22%"}, "refractive index": {"bar": "missed, with an error in a change of 11%, against a bar of 3.5% and 22% for predicting no change", "least_change_taken_as_resolved": "13%"}, "mean bond length": {"bar": "missed, with an error in a change of 2.7% among films, against a bar of 2% and 22% for predicting no change", "least_change_taken_as_resolved": "4%"}, "mean coordination number": {"bar": "missed, with an error in a change of 13% (15% among films), against a bar of 10% and 69% for predicting no change", "least_change_taken_as_resolved": "17%"}}, "failed": {"Tauc gap, between like materials": "an error in a change of 29%, against a bar of 9% and 24% for predicting no change"}}, "atoms_in_the_cell": {"As": 44, "Se": 58}, "density_g_per_cm3": 4.435, "youngs_modulus_gpa": null, "mean_coordination": 2.431, "mean_bond_length_angstrom": 2.429, "formation_energy_ev_per_atom": -0.038, "static_dielectric_constant": 12.3, "refractive_index": 2.878, "tauc_gap_ev": 1.631, "bulk_modulus_gpa": null, "shear_modulus_gpa": null, "electronic_dielectric_constant": 8.043, "hse06_gap_between_levels_at_gamma_ev": 1.598, "failures": [], "structure_from_the_learned_potential": {"cubic_cell_side_angstrom": 14.301, "positions_angstrom": {"As": [[5.942, 13.895, 0.79], [0.366, 2.097, 13.397], [4.764, 7.442, 7.856], [2.719, 3.213, 1.768], [8.18, 7.88, 0.285], [12.508, 3.294, 10.289], [13.932, 5.453, 12.8], [3.681, 11.73, 8.37], [3.978, 2.932, 9.302], [1.199, 11.562, 8.433], [9.71, 6.714, 4.502], [6.895, 13.809, 5.714], [12.584, 13.487, 3.826], [9.211, 13.307, 6.5], [0.004, 9.574, 13.298], [11.09, 9.419, 7.473], [9.971, 2.003, 7.975], [3.463, 11.978, 13.469], [2.524, 0.226, 6.546], [7.677, 9.103, 7.696], [1.437, 6.827, 7.415], [0.397, 10.681, 4.436], [8.783, 12.38, 3.111], [6.657, 2.694, 12.693], [11.721, 12.937, 0.103], [1.662, 0.606, 4.166], [10.951, 9.159, 13.772], [9.669, 11.168, 9.929], [6.138, 5.172, 3.217], [7.422, 9.307, 2.173], [6.604, 5.643, 9.971], [12.993, 7.719, 5.315], [8.743, 0.233, 12.725], [14.05, 3.597, 8.388], [4.894, 2.817, 6.091], [1.159, 9.015, 2.715], [11.726, 6.343, 1.238], [4.417, 8.9, 1.449], [11.483, 5.968, 7.78], [5.361, 0.642, 2.974], [6.187, 7.402, 13.198], [3.261, 6.694, 1.273], [13.909, 13.345, 11.352], [5.835, 13.59, 10.853]], "Se": [[0.103, 12.349, 2.734], [1.891, 1.176, 0.823], [11.141, 0.359, 12.813], [9.917, 4.695, 1.389], [5.037, 5.613, 0.046], [1.148, 11.555, 10.862], [14.293, 8.702, 7.071], [8.666, 0.032, 8.608], [3.058, 3.89, 7.236], [7.446, 1.174, 4.041], [10.37, 1.009, 5.795], [5.134, 2.732, 1.774], [4.448, 4.855, 10.699], [5.528, 9.314, 6.526], [12.271, 9.977, 11.964], [3.54, 12.412, 6.054], [1.048, 1.009, 11.341], [9.646, 10.161, 2.555], [8.461, 2.098, 11.161], [0.986, 7.41, 12.558], [6.081, 2.505, 8.207], [5.515, 11.621, 12.234], [0.429, 6.989, 3.83], [9.845, 4.441, 3.719], [5.968, 7.97, 9.893], [4.892, 1.102, 12.147], [2.269, 2.946, 4.147], [14.081, 12.995, 13.744], [2.734, 8.202, 8.879], [4.206, 12.335, 1.409], [8.629, 9.565, 12.922], [6.296, 4.749, 5.589], [8.043, 1.739, 0.182], [7.861, 12.418, 0.888], [9.248, 9.736, 5.94], [0.292, 5.764, 9.257], [1.642, 4.03, 12.731], [3.834, 13.823, 9.522], [11.463, 11.649, 8.367], [7.716, 5.889, 12.1], [13.249, 9.171, 1.05], [11.739, 1.208, 9.368], [12.446, 4.076, 6.651], [11.768, 0.315, 1.843], [13.734, 5.057, 0.867], [9.266, 5.811, 6.707], [10.772, 4.909, 9.839], [13.693, 1.162, 4.681], [3.055, 9.626, 13.873], [12.409, 9.874, 4.436], [3.481, 9.617, 3.501], [7.553, 11.314, 8.688], [0.528, 13.768, 7.709], [7.355, 7.46, 3.919], [9.987, 8.779, 9.593], [3.934, 6.005, 3.512], [11.18, 6.773, 13.249], [6.712, 11.881, 4.264]]}}, "structure_relaxed_by_dft": {"cubic_cell_side_angstrom": 14.34, "positions_angstrom": {"As": [[6.084, 13.938, 0.828], [0.413, 2.074, 13.476], [4.591, 7.597, 8.052], [2.817, 3.156, 1.736], [8.216, 7.98, 0.269], [12.356, 3.396, 10.396], [13.963, 5.478, 12.737], [3.773, 11.709, 8.45], [3.982, 2.934, 9.367], [1.251, 11.789, 8.48], [9.639, 6.62, 4.365], [6.872, 13.852, 5.753], [12.997, 13.104, 3.726], [9.161, 13.23, 6.55], [14.337, 9.604, 13.301], [11.112, 9.42, 7.624], [10.054, 1.884, 7.921], [3.603, 12.116, 13.517], [2.863, 0.237, 6.573], [7.625, 9.128, 7.769], [1.312, 6.939, 7.68], [0.897, 10.256, 4.03], [8.825, 12.304, 3.288], [6.783, 2.719, 12.771], [11.803, 12.999, 0.121], [1.841, 0.494, 4.231], [10.919, 9.149, 13.58], [9.595, 11.282, 9.949], [6.062, 5.345, 3.275], [7.37, 9.376, 2.138], [6.536, 5.781, 9.977], [12.777, 7.891, 5.342], [8.952, 0.283, 12.788], [14.067, 3.92, 8.664], [4.943, 2.903, 6.113], [0.737, 8.448, 2.317], [11.583, 6.337, 1.037], [4.278, 9.04, 1.48], [11.353, 5.956, 7.689], [5.454, 0.659, 3.0], [6.217, 7.393, 13.266], [3.223, 6.762, 1.211], [13.9, 13.317, 11.433], [6.0, 13.643, 10.912]], "Se": [[0.612, 12.213, 2.618], [2.095, 1.132, 0.693], [11.317, 0.553, 13.047], [9.754, 4.734, 1.12], [5.15, 5.643, 0.179], [1.206, 11.632, 10.906], [0.094, 8.788, 6.867], [8.717, 14.313, 8.665], [2.962, 3.681, 7.256], [7.542, 1.143, 4.083], [10.506, 0.8, 5.82], [5.236, 2.767, 1.82], [4.39, 4.945, 10.678], [5.485, 9.295, 6.565], [12.379, 9.97, 11.878], [3.577, 12.327, 6.109], [0.933, 1.019, 11.381], [9.618, 10.078, 2.69], [8.621, 2.165, 11.273], [1.026, 7.439, 12.75], [6.093, 2.62, 8.253], [5.668, 11.698, 12.315], [14.086, 6.741, 3.676], [9.642, 4.401, 3.449], [5.86, 8.091, 10.043], [5.027, 1.127, 12.175], [2.266, 2.876, 4.084], [14.159, 12.926, 13.795], [2.583, 8.493, 8.998], [4.367, 12.336, 1.437], [8.643, 9.671, 12.927], [6.104, 4.997, 5.686], [8.108, 1.714, 0.217], [8.019, 12.495, 1.009], [9.27, 9.589, 6.047], [14.206, 6.174, 9.465], [1.621, 4.025, 12.722], [3.988, 13.816, 9.583], [11.402, 11.717, 8.395], [7.724, 5.939, 12.064], [13.172, 9.296, 1.081], [11.848, 1.267, 9.388], [12.619, 4.153, 6.749], [12.129, 0.166, 1.957], [13.585, 5.009, 0.734], [9.249, 5.522, 6.488], [10.577, 4.875, 9.754], [13.899, 0.724, 4.855], [3.058, 9.781, 13.867], [12.477, 10.084, 4.544], [3.39, 9.832, 3.543], [7.504, 11.401, 8.666], [0.941, 14.15, 8.023], [7.294, 7.564, 3.922], [9.897, 8.865, 9.687], [3.831, 6.156, 3.501], [11.162, 6.768, 13.053], [6.682, 11.898, 4.326]]}}, "structure_as_vasp_had_left_it": {"cubic_cell_side_angstrom": 14.317, "positions_angstrom": {"As": [[5.977, 13.931, 0.777], [0.411, 2.085, 13.412], [4.673, 7.544, 7.981], [2.78, 3.201, 1.719], [8.253, 7.911, 0.345], [12.601, 3.242, 10.268], [13.94, 5.445, 12.777], [3.714, 11.732, 8.356], [3.962, 3.033, 9.335], [1.173, 11.571, 8.476], [9.702, 6.646, 4.458], [6.843, 13.858, 5.718], [12.72, 13.374, 3.925], [9.15, 13.271, 6.485], [0.044, 9.575, 13.238], [11.009, 9.374, 7.637], [9.994, 1.937, 7.951], [3.506, 12.067, 13.476], [2.552, 0.239, 6.599], [7.578, 9.15, 7.714], [1.415, 6.876, 7.378], [0.503, 10.417, 4.344], [8.734, 12.369, 3.223], [6.763, 2.753, 12.701], [11.772, 12.944, 0.174], [1.692, 0.604, 4.205], [10.97, 9.192, 13.723], [9.523, 11.255, 9.962], [6.16, 5.238, 3.188], [7.388, 9.301, 2.225], [6.59, 5.808, 9.954], [12.779, 7.747, 5.359], [8.884, 0.266, 12.755], [14.119, 3.49, 8.286], [4.948, 2.843, 6.103], [1.04, 8.681, 2.616], [11.744, 6.371, 1.202], [4.397, 9.025, 1.383], [11.508, 5.911, 7.743], [5.382, 0.67, 2.96], [6.275, 7.394, 13.253], [3.291, 6.758, 1.211], [13.919, 13.283, 11.439], [5.863, 13.681, 10.835]], "Se": [[0.263, 12.288, 2.819], [1.994, 1.152, 0.766], [11.263, 0.476, 13.021], [9.946, 4.712, 1.288], [5.086, 5.607, 0.045], [1.225, 11.571, 10.912], [14.177, 8.653, 7.13], [8.659, 14.311, 8.616], [3.069, 3.87, 7.202], [7.494, 1.141, 4.002], [10.392, 0.94, 5.781], [5.208, 2.783, 1.774], [4.442, 4.994, 10.673], [5.44, 9.316, 6.508], [12.295, 10.032, 11.932], [3.515, 12.426, 6.044], [1.019, 0.974, 11.363], [9.6, 10.156, 2.656], [8.61, 2.162, 11.231], [0.972, 7.408, 12.485], [6.075, 2.591, 8.264], [5.571, 11.73, 12.239], [0.061, 6.782, 3.893], [9.796, 4.397, 3.614], [5.886, 8.119, 10.002], [4.951, 1.21, 12.102], [2.3, 2.951, 4.089], [14.14, 12.966, 13.83], [2.611, 8.323, 8.884], [4.294, 12.304, 1.419], [8.648, 9.621, 13.003], [6.281, 4.809, 5.578], [8.057, 1.731, 0.188], [7.918, 12.49, 0.948], [9.231, 9.655, 6.006], [0.435, 5.621, 9.215], [1.667, 4.019, 12.733], [3.842, 13.837, 9.501], [11.361, 11.658, 8.428], [7.779, 5.939, 12.044], [13.321, 9.275, 1.039], [11.694, 1.167, 9.458], [12.489, 4.038, 6.609], [11.932, 0.24, 1.962], [13.779, 5.106, 0.84], [9.303, 5.674, 6.652], [10.847, 4.848, 9.829], [13.747, 1.1, 4.784], [3.048, 9.707, 13.786], [12.427, 9.949, 4.455], [3.389, 9.706, 3.403], [7.453, 11.407, 8.643], [0.51, 13.763, 7.723], [7.337, 7.481, 3.988], [9.782, 8.832, 9.685], [3.95, 6.092, 3.472], [11.252, 6.784, 13.207], [6.614, 11.902, 4.291]]}}, "notes_on_the_results": {"why_null": "Values of youngs_modulus_gpa, bulk_modulus_gpa and shear_modulus_gpa that aren't known to be sound are left out."}, "run_times": ["melt and quench on a learned NEP in LAMMPS, and an anneal on PET-MAD-S 1.6, 6 runs (98 to 102 atoms): 964 to 1,169 s each on 4 vCPUs (AMD EPYC).", "r²SCAN+rVV10 relaxation in our DFT code, 6 runs (98 to 102 atoms): 85 to 245 s each on 8 vCPUs (AMD EPYC).", "r²SCAN optical spectrum and HSE06 levels in our DFT code, 6 runs (98 to 102 atoms): 137 to 229 s each on 16 vCPUs (AMD EPYC, Intel Xeon)."]}